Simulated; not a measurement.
{"formula": "KEuGeS4", "space_group": "P2_1/m", "property": "the optical frequencies, with the atoms that move in each", "method": {"name": "lattice dynamics at Γ, starting from the crystal as relaxed in LDA", "program": "our DFT code", "run_in": "LDA", "as_run": ["Our DFT code calculated the vibrations at Γ by perturbation theory in LDA, for the relaxed crystal, in its magnetic order and averaged over that order's domains."], "in_general": "The harmonic frequencies at the zone centre of the primitive cell are calculated in the ground state's own method and magnetic order, for a metal or an insulator. They leave out the longitudinal shift, anharmonicity and the rest of the zone, so they can't show that a crystal is stable. Against 15 or more crystals' measurements, r²SCAN's and HSE06's highest frequency was typically 2 or 3% off, more if soft. Our DFT code gives the force constants, or VASP the forces on displaced atoms, from which our own scripts take them. The scripts impose the crystal's symmetry and the acoustic sum rule, and find the modes.", "caveats": ["The ground state's runs didn't search the filling of the open d or f shell, so a state of lower energy, perhaps with a gap, may have been missed."]}, "notes": ["Our DFT code calculated the vibrations at Γ by perturbation theory in LDA, for the relaxed crystal, in its magnetic order and averaged over that order's domains."], "structure": {"cell": {"a": 6.639, "b": 6.003, "c": 8.552, "beta": 107.1}, "sites": [["K", "2e", 0.2327, 0.25, 0.4403], ["Eu", "2e", 0.2594, 0.25, 0.9423], ["Ge", "2e", 0.73, 0.25, 0.8146], ["S", "2e", 0.909, 0.25, 0.0755], ["S", "2e", 0.9222, 0.25, 0.6497], ["S", "4f", 0.4896, 0.5179, 0.7716]], "relaxed_in": "LDA", "starting_structure": "a measured one from the Crystallography Open Database"}, "values": {"lowest_optical_vibration_at_Γ_in_cm⁻¹": 46, "highest_vibration_at_Γ_without_the_longitudinal_shift_in_cm⁻¹": 421}, "notes_on_the_results": {"notes": ["Optical vibrations at Γ in cm⁻¹, each with the element that has the largest share of its kinetic energy: 46 (53% S), 66 (75% Eu), 69 (45% Eu), 74 (39% K), 74 (52% Eu), 83 (51% S), 84 (84% K), 91 (41% Eu), 104 (42% K), 107 (41% S), 111 (47% Eu), 121 (77% K), 126 (37% K), 127 (35% Ge), 132 (35% K), 132 (39% Eu), 146 (82% S), 147 (78% S), 154 (80% S), 165 (92% S), 175 (85% S), 178 (98% S), 189 (83% S), 192 (89% S), 204 (95% S), 210 (84% S), 214 (93% S), 219 (82% S), 224 (92% S), 231 (90% S), 233 (86% S), 359 (72% S), 360 (72% S), 365 (99% S), 366 (96% S), 386 (73% S), 388 (66% S), 416 (64% S), 421 (66% S).", "Each element's frequency in cm⁻¹, if one of its atoms moved in every primitive cell, all in step, with the other atoms held, as a root mean square over sites and directions: K 109, Eu 99, Ge 243 and S 243. The root mean square of all the frequencies at Γ, with the three acoustic ones as zero, is 213 cm⁻¹."]}, "run_times": {"this_calculation": ["Our DFT code, LDA DFPT Γ-point phonons with their ground state (28 atoms, 140 k-points, spin-polarised): 12 h on 16 vCPUs (AMD EPYC)."]}}